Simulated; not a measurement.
{"formula": "CaB2C2", "space_group": "I4/mcm", "property": "point defect", "of": {"defect": "interstitial H"}, "method": {"name": "DD-RSH-CAM supercell at one k-point, with the atoms held where r²SCAN left them after a search in PBEsol, and corrected for its size", "program": "VASP 6.6.1, with our DFT code for the band gap and the permittivities, and pydefect 0.10.1 for the correction", "known_error": "Hydrogen's levels were 0.13 eV from measured ones on average in eight semiconductors."}, "notes": ["Charges from +1 to −1 were calculated, in a supercell of 80 atoms whose images lie 10.6 Å apart. There, at one mean-value k-point, away from Γ, VASP relaxed nine defect structures with PBEsol, and then, with r²SCAN, the best at each charge that the defect held. A relaxation stops, often at its first step in the second functional, once it is predicted to gain under 4 meV more in the first or 8 meV in the second, and that gain is counted. One that runs out of steps may have up to 50 meV left. The size correction (after Kumagai and Oba) uses a static permittivity of 16 to 20 by axis.", "Only its likeliest places were calculated, so a lower one may have been missed. Only the nearest neighbours are listed, so longer bonds may be left out.", "A shallow level's depth isn't the hybrid's own, since the model takes its mass and permittivity from the study in r²SCAN."], "structure": {"cell": {"a": 5.346, "c": 7.391}, "sites": [["Ca", "4a", 0, 0, 0.25], ["B", "8h", 0.1385, 0.6385, 0], ["C", "8h", 0.3404, 0.8404, 0]], "relaxed_in": "r²SCAN", "starting_structure": "a calculated one from the Materials Project"}, "values": {"host_band_gap_eV": 0.94, "stable_charges": [1, 0], "transition_levels": [{"charges": "+1/0", "above_valence_band_eV": 0.91, "below_conduction_band_eV": 0.03, "kind": "shallow donor"}]}, "ground_state": {"method": "r²SCAN", "program": "our DFT code", "energy_above_hull_meV_per_atom": 0, "magnetic_order": "none"}, "notes_on_the_results": {"notes": ["VASP then ran DD-RSH-CAM on three of the defect's structures and on the perfect cell, with the atoms held. Those are the states that were stable in r²SCAN or might become so, and the hybrid hasn't tested any other charge. The valence-band top is the perfect cell's highest level, moved by r²SCAN's step from its k-point to the true top, and the gap of 0.9 eV is DD-RSH-CAM's by our DFT code. DD-RSH-CAM's share of exact exchange falls from 100% at short range to 8% at long range, which is the inverse of the crystal's electronic permittivity, and is half way between at 0.4 Å.", "As the Fermi level rises through the gap, the defect's charge goes from +1 to 0. (+1/0) is shallow: no deeper state of its electron was found, and a hydrogen-like model with a calculated band mass of 0.64 free-electron masses binds it by roughly 0.025 eV. No negative state was found to be stable in the gap (though the crossing (+1/−1) lies only 0.10 eV inside the conduction band).", "Counting from the valence-band top, the study from r²SCAN's energies, in HSE06's gap of 1.0 eV, has (+1/0) shallow, about 0.025 eV from the conduction-band bottom by a hydrogen-like model.", "At a charge of +1, it has 1 C at 1.13 Å.", "In DD-RSH-CAM some of the charge is in a band at a charge of 0, so that state is left out.", "These further numbers aren't settled. A state at a charge of 0 isn't counted, since some of the charge is in a band. If it is counted, then by DD-RSH-CAM's own states, at +1, 0 and −1, (+1/0) lies 0.11 eV inside the conduction band. The energy of so spread an electron depends on the cell. At its one k-point, the perfect crystal's lowest empty level lies 0.44 eV above the conduction-band bottom, and the electron gains up to 0.16 eV by exchange with itself.", "The remaining notes are on the crystal's structure and ground state.", "At its size, the gap in r²SCAN is typically 20 to 40% too narrow, by our tests, and can be under half the real one."]}, "run_times": {"this_property": ["Our DFT code, r²SCAN DFPT permittivity and Born charges with their ground state (10 atoms, 192 k-points, 9×9×9 k-mesh for the density and further k-points of its own for the field's response): 20 s on 16 vCPUs (AMD EPYC).", "Our DFT code, RPA@r²SCAN dielectric matrix at one q-point with its ground state (10 atoms, 4 k-points, 948 empty bands, 150 eV screening cutoff): 11 s on 16 vCPUs (AMD EPYC).", "Our DFT code, DD-RSH-CAM single point (10 atoms, 5×5×5 k-mesh): 14 s on 16 vCPUs (AMD EPYC).", "Our DFT code, DD-RSH-CAM's screened stand-in single point with band energies (10 atoms, 5×5×5 k-mesh, bands at 6 k-points): 55 s on 16 vCPUs (AMD EPYC).", "Our DFT code, r²SCAN single point (10 atoms, 5×5×5 k-mesh): 6 s on 4 vCPUs (AMD EPYC).", "Our DFT code, HSE06 single point with band energies (10 atoms, 5×5×5 k-mesh, bands at 6 k-points): 40 s on 16 vCPUs (AMD EPYC).", "Our DFT code, r²SCAN single point with band energies (10 atoms, 6×6×6 k-mesh, bands at 4 k-points): 8 s on 4 vCPUs (AMD EPYC).", "Our DFT code, r²SCAN DFPT Γ-point phonons, permittivity and Born charges with their ground state (10 atoms, 192 k-points, 9×9×9 k-mesh for the density and further k-points of its own for the field's response): 22 s on 16 vCPUs (AMD EPYC).", "pydefect, finite-size charge corrections, 11 runs: 2 to 4 s each on 4 vCPUs (AMD EPYC), summing to 27 s.", "Its runs, timed or not, include those on the perfect crystal, and the semilocal search for the defect's structures."]}}